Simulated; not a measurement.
{"formula": "KCoNp2S4", "space_group": "Cmcm", "property": "band gap", "method": {"name": "HSE06, without phonons or spin–orbit coupling", "program": "dft", "known_error": "We have no test on such magnets, and in our tests on four magnetic dioxides of actinides HSE06 missed the measured gap by 0.3 eV on average."}, "notes": ["Whether the gap is direct is judged in the zone of the magnetic cell, which is twice as large as the crystal's primitive cell and folds its bands.", "Spin–orbit coupling, which is left out, splits the 5f bands of neptunium, and may change this gap markedly.", "HSE06 can open a false gap in a magnetic chalcogenide, pnictide or intermetallic compound of V, Cr, Fe, Co or Ni that is really a metal, or make a real gap far too wide: in one of our tests three times the measured one.", "HSE06 with spin–orbit coupling isn't set up here for magnets.", "The remaining notes are on the crystal's structure and ground state.", "A partly filled 5f shell has several states in r²SCAN, and a calculation can end in one that is up to 0.1 eV per atom above the lowest, with another gap and another ranking of the magnetic orders.", "The ground state's moments on neptunium are the spins alone, without the orbital moments that spin–orbit coupling brings. The real moments on neptunium, and their order, may be quite different, or they may vanish.", "r²SCAN puts the filled 5f levels of neptunium too high and the empty ones too low, so the real gap may be much wider than r²SCAN's.", "The ground state's band edges weren't searched for again with spin–orbit coupling, so its gap with that may be too wide. The ground state's two gaps alone don't show whether spin–orbit coupling has inverted the bands.", "r²SCAN can choose the wrong magnetic order, or give one to a crystal that really has none.", "r²SCAN puts the magnetic metals Cr, Fe and Co too low in energy beside many of their compounds, so this crystal's energy above the hull may be too high."], "caution": "The crystal's structure or ground state is in some doubt; see the notes after the results.", "structure": {"cell": {"a": 4.007, "b": 13.851, "c": 13.906}, "sites": [["K", "4c", 0, 0.0992, 0.25], ["Co", "4c", 0, 0.826, 0.25], ["Np", "8f", 0, 0.3655, 0.0621], ["S", "4a", 0, 0, 0], ["S", "4c", 0, 0.4241, 0.25], ["S", "8f", 0, 0.2645, 0.6141]], "relaxed_in": "r²SCAN", "starting_structure": "a calculated one from the Alexandria database"}, "values": {"band_gap_eV": 1.21, "gap_type": "direct", "least_direct_gap_eV": 1.21, "band_gap_with_spin_orbit_eV": null}, "ground_state": {"method": "r²SCAN", "program": "dft", "energy_above_hull_meV_per_atom": 41, "band_gap_eV": 0.54, "band_gap_with_spin_orbit_eV": 0.35, "magnetic_order": "antiferromagnetic"}, "notes_on_the_results": {"notes": ["The remaining notes are on the crystal's structure and ground state.", "In its magnetic order, a distortion shifts atoms by up to 0.02 Å, which is averaged out in the structure that is given."]}, "run_times": {"this_property": ["HSE06 single point with band energies, 2 runs (32 atoms, 12 k-points, bands at 6 k-points, spin-polarised): 49 min to 2.2 h each on 32 vCPUs (Intel Xeon).", "PBEsol+U single point, with its SCF unconverged (32 atoms, 4 k-points, spin-polarised): 19 min on 4 vCPUs (Intel Xeon).", "PBEsol+U single point, 2 runs (32 atoms, 4 k-points, spin-polarised): 67 s to 14 min each on 4 vCPUs (Intel Xeon).", "PBEsol+U search for the lowest filling of the orbitals (32 atoms, 4 k-points, spin-polarised, light settings): 12 min on 4 vCPUs (Intel Xeon).", "Together these used 100 vCPU-hours."]}}